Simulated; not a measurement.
{"formula": "ZnIn4Ga", "space_group": "I422", "property": "surface energy and work function", "of": {"face": "(1 0 1)", "terminations": ["half a plane of In, with Ga at 0.41 Å beneath it as cut", "half a plane of In, with In at 1.36 Å and Zn at 1.77 Å beneath it as cut"]}, "method": {"name": "r²SCAN on a slab", "program": "dft", "known_error": "In our r²SCAN tests, work functions were 0.2 eV too low on average and up to 0.7 (37 faces of 16 crystals), and five elements' mean surface energies within 21% of measurement; compounds' are untested."}, "notes": ["The surface stress is rough: in our test on one face of a metal, it went from 0.8 to 1.9 N/m with the mesh and the thickness.", "The cut leaves half of one plane on each side, and a face that ends in a whole plane can have very different values.", "The cut breaks 20.6 In–In (3.09 to 3.54 Å), 9.5 In–Ga (3.00 Å), 6.3 Zn–In (3.00 Å) and 3.2 Zn–Ga (2.78 Å) bonds per nm², for the two new faces together.", "The slab's two sides differ, so its energy and stress are their means, and any pair of numbers is in the order of the terminations.", "The slab is bare and stoichiometric. A learned potential (PET-OMat) chose its cut and starting positions, from which r²SCAN relaxed it, with its middle held. A reconstruction may have been missed, and no other thickness was tried."], "structure": {"cell": {"a": 7.047, "c": 5.557}, "sites": [["Zn", "2a", 0, 0, 0], ["In", "8j", 0.1552, 0.6552, 0.25], ["Ga", "2b", 0, 0, 0.5]], "relaxed_in": "r²SCAN", "starting_structure": "a calculated one from the Alexandria database", "slab": {"atoms": 48, "thickness_A": 17.5, "surface_cell": {"a": 5.71, "b": 11.41, "gamma": 103.7}}}, "values": {"mean_surface_energy_J_per_m2": 0.45, "work_function_eV": [4.13, 4.01], "mean_tensile_surface_stress_averaged_over_directions_N_per_m": 0.9, "outer_atoms_move_out_from_slab_middle_A": [{"In": -0.23}, {"In": -0.65}]}, "ground_state": {"method": "r²SCAN", "program": "dft", "energy_above_hull_meV_per_atom": 59, "magnetic_order": "none"}, "notes_on_the_results": {"notes": ["Another cut of this face gives 0.45 J/m², as the mean of its two sides.", "Another cut of this face gives 0.43 J/m²."]}, "run_times": {"this_property": ["The learned potential PET-OMat, first guess at the structure, which DFT may not use (6 atoms): 13 s on 4 vCPUs (AMD EPYC).", "The learned potential PET-OMat, screening and relaxations of candidate slabs, 3 runs (at most 112 atoms): from 54 s (1 face) to 4.8 min (13 faces) on 16 vCPUs (AMD EPYC), summing to 6.6 min.", "r²SCAN relaxation in a fixed cell, 8 runs (cell with vacuum): from 59 s (18 atoms, 49 k-points, 4 steps) to 4.8 min (48 atoms, 30 k-points, 6 steps) on 16 vCPUs, summing to 18 min.", "r²SCAN single point, 13 runs: from 55 s (18 atoms, 100 k-points, cell with vacuum) to 3.7 min (48 atoms, 50 k-points, cell with vacuum) on 16 vCPUs, summing to 25 min.", "r²SCAN single point, 3 runs (6 atoms): from 1.8 min (1,400 k-points) to 2.8 min (1,520 k-points) on 4 vCPUs (Intel Xeon), summing to 6.4 min.", "Together these used 14 vCPU-hours.", "These runs were for 8 cuts of its faces together."]}}